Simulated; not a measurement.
{"formula": "Ra4YbMn3O12", "space_group": "R-3m", "property": "magnetic ground state among collinear orders", "method": {"name": "r²SCAN+U (U = 1.7 eV on Mn)", "program": "dft", "known_error": "On oxides and halides with a U in our tests, it told rightly whether a magnet has a net moment or is an antiferromagnet in 158 of 184, missed measured ordered moments by 0.3 μB on average, and gave an order to 10 of 11 that really have none."}, "notes": ["The moments are spins alone, and a site's is that within a sphere whose radius is about 0.4 of its atom's shortest bond.", "A label such as Mn1 counts that element's sites, in the structure's order.", "The values with spin–orbit coupling rest on a further run, with no atom moved and the spins started along c. All the others leave it out.", "The polarisation is averaged over about 0.1 eV.", "Nearly all the compounds of Ra from which the hull is built are copies of like elements' compounds, so a missing competing phase is likelier than usual.", "r²SCAN binds trivalent Yb too weakly, by about 0.6 eV for each Yb atom beyond its usual error, and divalent YbCl₂ by 0.4, in our tests against measurement. It also puts Yb's filled 4f levels too high, which narrows the gap of a compound of divalent Yb or closes it."], "caution": "Some of these results are doubtful; see the notes after them.", "structure": {"cell": {"a": 5.891, "c": 28.447}, "sites": [["Ra", "6c", 0, 0, 0.1295], ["Ra", "6c", 0, 0, 0.2852], ["Yb", "3a", 0, 0, 0], ["Mn", "3b", 0, 0, 0.5], ["Mn", "6c", 0, 0, 0.4107], ["O", "18h", 0.1427, 0.8573, 0.457], ["O", "18h", 0.1573, 0.8427, 0.6233]], "relaxed_in": "r²SCAN+U (U = 1.7 eV on Mn)", "starting_structure": "a guess, made by putting other elements into another crystal's structure, with its cell estimated from like compounds, by learned potentials and a fit to DFT's volumes"}, "values": {"magnetic_order": "ferrimagnetic", "kind_of_order_is_decided_in_this_method": true, "net_moment_μB_per_formula_unit": 1.0, "magnetisation_T": 0.041, "site_moments_μB": {"Yb": -1.04, "Mn1": -2.54, "Mn2": 2.52, "O1": -0.06, "O2": -0.08}, "spin_polarisation_at_fermi_level_percent": 96, "whole_band_gap_of_the_insulating_spin_eV": 3.07, "with_spin_orbit": {"sizes_of_spin_moments_μB": {"Yb": 0.97, "Mn": 2.53}, "net_spin_moment_μB_per_formula_unit": 1.11}, "without_it_on_the_same_k_points": {"sizes_of_spin_moments_μB": {"Yb": 1.04, "Mn": 2.53}, "net_spin_moment_μB_per_formula_unit": 1.0}, "list_of_orders": [{"order": "the ground state's order (spins opposed in all of the Mn1–Mn2 pairs at 2.54 Å, none of the Mn2–Mn2 pairs at 5.55 Å, none at 5.57 Å and all of the Mn2–Yb pairs at 4.05 Å)", "energy_meV_per_magnetic_atom": -6.6}, {"order": "spins opposed in all of the Mn1–Mn2 pairs at 2.54 Å, none of the Mn2–Mn2 pairs at 5.55 Å, all at 5.57 Å and 2/3 of the Mn2–Yb pairs at 4.05 Å", "energy_meV_per_magnetic_atom": -0.1}, {"order": "Mn opposed to Yb (spins opposed in none of the Mn1–Mn2 pairs at 2.54 Å, none of the Mn2–Mn2 pairs at 5.55 Å, none at 5.57 Å and all of the Mn2–Yb pairs at 4.05 Å)", "energy_meV_per_magnetic_atom": 0}]}, "ground_state": {"method": "r²SCAN+U", "program": "dft", "energy_above_hull_meV_per_atom": 0}, "notes_on_the_results": {"notes": ["By their coarse meshes of k-points, the list's energies can be several meV off.", "Mn spins are opposed in all of the Mn1–Mn2 pairs at 2.54 Å.", "This is the lowest state found from 31 collinear starts. The list's distances and energies, per Yb or Mn atom, are from rougher runs with fewer k-points, on one structure close to the final one. With the two compared states relaxed and with the full k-points, this state lies 4.8 meV per Yb or Mn atom below the state that parallel spins led to. Some spins of a parallel start turned over by themselves, so there is no relaxed parallel state to compare with. The list leaves out further states, from +22 up.", "The state that parallel spins led to gains 5.8 meV per Yb or Mn atom on leaving the crystal's symmetry, under which the electrons share a degenerate level's orbitals equally. That comes from filling some of those orbitals rather than others, together with the distortion, and mostly from the filling if the atoms hardly move. The comparison of the orders allows for it.", "A distortion to a lower symmetry strains the crystal by up to 0.3% and shifts atoms by up to 0.03 Å, which is averaged out in the structure that is given.", "The electrons with a U may settle in several states, and this is the lowest that a search found in this cell.", "It is a half-metal, with its gap in the minority spin.", "The crystal comes out as a metal with its U, which suits insulators: a U favours moments, and an order of charges or orbitals that would open a gap can be missed."]}}